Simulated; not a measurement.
{"formula": "Mg3Ni2Ge3", "space_group": "Cmcm", "property": "orbital make-up of the electronic states", "method": {"name": "r²SCAN, with Löwdin's projections of the states", "program": "our DFT code", "known_error": "In our tests on 61 crystals, our DFT code and VASP agreed within 0.05 eV on a centre and 1 point on a share nine times in ten, but another choice of orbitals often changes a share by 10 to 60% of itself, and typically moves a centre by 0.1 eV, or by 0.3 for an early metal's d and 0.7 for a metal's p."}, "notes": ["Our DFT code projects the states on free atoms' orbitals, made orthogonal by Löwdin's method, and our own script averages over energy, so counts and shares are approximate.", "A shell's centre is the mean energy of the middle 80% of its filled states, over all its element's atoms, and its marks are the means around their 10% and 90% points. Its count includes its share of the bonds, so a formally empty shell has one too.", "Energies are from the Fermi level, and states are counted down to −12 eV, or −17 for Ge 4s and Ge 4p. A shell may have gaps between its marks, so its centre is a mean and needn't be a level. Weight in a distant band can pull a mark far out, and the centre too.", "Densities of states are of both spins, and are converged to about 5%, except beside narrow peaks and in dips. Those at the Fermi level are averaged over about 0.1 eV, so beside a steep edge they take in its tail.", "The rest of the states lies in shells that aren't named, such as most elements' outer s, or in no orbital, as between the atoms. Most metals' empty p shells aren't projected on, so their neighbours' counts and shares take in part of that weight."], "structure": {"cell": {"a": 4.052, "b": 9.652, "c": 13.172}, "sites": [["Mg", "4c", 0, 0.1379, 0.25], ["Mg", "8f", 0, 0.4225, 0.1154], ["Ni", "8f", 0, 0.2892, 0.5995], ["Ge", "4c", 0, 0.8449, 0.25], ["Ge", "8f", 0, 0.1245, 0.0382]], "relaxed_in": "r²SCAN", "starting_structure": "a calculated one from the Alexandria database"}, "values": {"filled_shells": {"Ni 3d": {"electrons_per_atom": 9.0, "centre_eV": -2.28, "lower_mark_eV": -3.7, "upper_mark_eV": -1.2}, "Ge 4s": {"electrons_per_atom": 1.6, "centre_eV": -9.02, "lower_mark_eV": -11.2, "upper_mark_eV": -3.7}, "Ge 4p": {"electrons_per_atom": 3.6, "centre_eV": -3.45, "lower_mark_eV": -6.4, "upper_mark_eV": -0.8}}, "states_at_the_fermi_level_per_eV_per_atom": 0.34, "mean_states_per_eV_per_atom_in_ranges_from_the_fermi_level": {"−1.5 to 0 eV": 0.5, "−0.3 to 0 eV": 0.35, "0 to 0.3 eV": 0.34, "0 to 1.5 eV": 0.28}, "shares_at_the_fermi_level_percent": {"Ge 4p": 48, "Ni 3d": 31, "Ge 4s": 4, "the rest": 17}, "states_at_the_fermi_level_per_eV_per_atom_of_its_element": {"Ni 3d": 0.41, "Ge 4s": 0.037, "Ge 4p": 0.43}}, "ground_state": {"method": "r²SCAN", "program": "our DFT code", "energy_above_hull_meV_per_atom": 26, "magnetic_order": "none"}, "notes_on_the_results": {"notes": ["Within 1.5 eV of the Fermi level the density of states, per eV and atom and averaged over about 0.1 eV, is highest (0.88) at the lower end of that range. Within 1.5 eV of the Fermi level it is lowest (0.21) at +1.25 eV."]}, "run_times": {"this_property": ["Our DFT code, r²SCAN single point with density of states (16 atoms, 300 k-points, 1,620-point k-mesh for the density of states): 54 s on 16 vCPUs (AMD EPYC)."]}}